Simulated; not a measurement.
{"formula": "ZrTiPt", "space_group": "Amm2", "property": "orbital make-up of the electronic states", "method": {"name": "r²SCAN, with Löwdin's projections of the states", "program": "our DFT code", "known_error": "In our tests on 61 crystals, our DFT code and VASP agreed within 0.05 eV on a centre and 1 point on a share nine times in ten, but another choice of orbitals often changes a share by 10 to 60% of itself, and typically moves a centre by 0.1 eV, or by 0.3 for an early metal's d and 0.7 for a metal's p."}, "notes": ["Our DFT code projects the states on free atoms' orbitals, made orthogonal by Löwdin's method, and our own script averages over energy, so counts and shares are approximate.", "A shell's centre is the mean energy of the middle 80% of its filled states, over all its element's atoms, and its marks are the means around their 10% and 90% points. Its count includes its share of the bonds, so a formally empty shell has one too.", "Energies are from the Fermi level, and states are counted down to −12 eV, or −17 for Zr 4d and Ti 3d. A shell may have gaps between its marks, so its centre is a mean and needn't be a level. Weight in a distant band can pull a mark far out, and the centre too.", "Densities of states are of both spins, and are converged to about 5%, except beside narrow peaks and in dips. Those at the Fermi level are averaged over about 0.1 eV, so beside a steep edge they take in its tail.", "The rest of the states lies in shells that aren't named, such as most elements' outer s, or in no orbital, as between the atoms. Most metals' empty p shells aren't projected on, so their neighbours' counts and shares take in part of that weight.", "These states are calculated without spin–orbit coupling, which would split Pt 5d."], "caution": "The crystal's structure or ground state is in some doubt; see the notes after the results.", "structure": {"cell": {"a": 8.66, "b": 5.443, "c": 9.191}, "sites": [["Zr", "4c", 0.2001, 0, 0], ["Zr", "4c", 0.3129, 0, 0.3339], ["Ti", "2a", 0, 0, 0.4876], ["Ti", "2b", 0.5, 0, 0.8052], ["Ti", "4d", 0, 0.2451, 0.2493], ["Pt", "4c", 0.2402, 0, 0.6625], ["Pt", "4e", 0.5, 0.2449, 0.0524]], "relaxed_in": "r²SCAN", "starting_structure": "a calculated one from the Alexandria database"}, "values": {"filled_shells": {"Zr 4d": {"electrons_per_atom": 3.1, "centre_eV": -1.75, "lower_mark_eV": -4.8, "upper_mark_eV": -0.3}, "Ti 3d": {"electrons_per_atom": 2.9, "centre_eV": -1.53, "lower_mark_eV": -4.5, "upper_mark_eV": -0.3}, "Pt 5d": {"electrons_per_atom": 8.8, "centre_eV": -4.16, "lower_mark_eV": -5.6, "upper_mark_eV": -2.3}}, "states_at_the_fermi_level_per_eV_per_atom": 0.91, "mean_states_per_eV_per_atom_in_ranges_from_the_fermi_level": {"−1.5 to 0 eV": 1.01, "−0.3 to 0 eV": 0.96, "0 to 0.3 eV": 1.01, "0 to 1.5 eV": 1.01}, "shares_at_the_fermi_level_percent": {"Zr 4d": 42, "Ti 3d": 35, "Pt 5d": 10, "the rest": 13}, "states_at_the_fermi_level_per_eV_per_atom_of_its_element": {"Zr 4d": 1.15, "Ti 3d": 0.95, "Pt 5d": 0.27}}, "ground_state": {"method": "r²SCAN", "program": "our DFT code", "energy_above_hull_meV_per_atom": 112, "magnetic_order": "antiferromagnetic", "kind_of_order_is_decided_in_this_method": false}, "notes_on_the_results": {"notes": ["Within 1.5 eV of the Fermi level the density of states, per eV and atom and averaged over about 0.1 eV, is highest (1.25) at −0.45 eV. Within 1.5 eV of the Fermi level it is lowest (0.71) at the lower end of that range.", "The remaining notes are on the crystal's structure and ground state.", "The magnetic order is undecided, since the lowest states are too close to rank with confidence. DFT often gives a metal weak moments that the real one lacks, so this one's may not be real."]}, "run_times": {"this_property": ["Our DFT code, r²SCAN single point with density of states (24 atoms, 192 k-points, 784-point k-mesh for the density of states, spin-polarised): 30 min on 16 vCPUs (Intel Xeon)."]}}